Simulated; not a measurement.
{"material": "amorphous Ta₀.₆Dy₀.₄O₂.₁ on GaN", "family": "amorphous insulators on GaN and silicon carbide", "design": {"channel": "GaN", "host": "Ta", "guest": "Dy", "share": 0.4, "nitrogen": 0}, "what": "one periodic stack of amorphous Ta₀.₆Dy₀.₄O₂.₁ and GaN(0001), with two interfaces", "formula": "Dy13Ga120Ta19H18N120O76", "method": "Quenched from the melt with the learned potential PET-MAD, and partly relaxed in r²SCAN (our DFT code) with the channel's inner planes held. The barriers use this stack's line-up, HSE06 edges for the channel, and dielectric-dependent PBE0 edges for the vibrating glass. The channel is two mirrored halves, whose backs are capped with hydrogen and face each other across a gap.", "check_against_measurements": {"summary": "Barriers for holes were compared with 18 photoemission values from three groups, mostly of simple oxides on GaN. A change of insulator within one group's values was 0.63 eV off, against 1.03 eV for predicting no change, but among the metal oxides alone it was hardly better than predicting no change. Barriers for electrons failed the same check (1.6 eV off, no better than no change), and oxynitrides, the interface's own dipole and the other properties are unchecked.", "properties": {"barrier for holes": {"bar": "missed, with an error in a change of 0.63 eV, where 0.5 was allowed and predicting no change gives 1.03", "least_change_taken_as_resolved": "0.65 eV"}}, "failed": {"barrier for electrons": "an error in a change of 1.63 eV, against a bar of 0.50 and 1.60 for predicting no change"}}, "known_limit": "Against 12 measured cases on GaN and SiC, ten of this method's conduction edges were within about 0.8 eV, as often high as low. MgO's was about 3 eV too low, and that of an oxide of Al and Ti 1.5 eV too high. So a change in the barrier for electrons between insulators was no better than predicting none. Where our DFT code holds a lanthanide's 4f shell in the core, it uses pslibrary's PAW files with an added f projector. That projector was set by agreement with VASP, so a repeat in VASP isn't wholly independent.", "caveats": ["The learned potential treated Dy as Y. DFT has Dy with its 4f shell in the core, so the edges leave out any 4f levels.", "By our own rule, a cell is partly crystallised if its cations' strongest Bragg peak is over half a perfect crystal's. Glassy ones have 0.15 to 0.4 of it, and some lie between.", "The hybrid's gaps of these glasses can miss those of real films by about 2 eV either way. Silica's is 9.9 eV against a measured 8.9 (Afanas'ev and Stesmans, 2000), and MgO's barriers on GaN are 2.3 eV for holes and 0.1 for electrons, against a measured 1.2 and 2.8 (Supardan and colleagues, 2019)."], "against_photoemission": "This very pair wasn't compared. In the check's Ta₂O₅ on GaN, the insulator's conduction edge over the channel's valence edge is 0.78 eV above one group's measured value, and the barrier for holes is 0.44 eV above one group's measured value. This design may miss by another amount.", "quench_ps": 14.1, "partly_crystallised": false, "strongest_bragg_peak_of_the_cations": 0.321, "barriers_ev": {"electrons": 1.448, "holes": 1.353}, "r2scan_gap_at_one_k_point_ev": 2.203, "largest_force_left_ev_angstrom": 0.422, "structure_from_learned_potential": {"lattice_angstrom": [[9.567, 5.524, 0.0], [-9.567, 5.524, 0.0], [0.0, 0.0, 45.088]], "sites_fractional": [["Ga", 0.995, 0.4925, 0.6215], ["Ga", 0.1624, 0.8276, 0.6234], ["Ga", 0.003, 0.0007, 0.6201], ["Ga", 0.1708, 0.334, 0.6227], ["Ga", 0.3316, 0.6632, 0.6218], ["Ga", 0.3348, 0.165, 0.6235], ["Ga", 0.5008, 0.502, 0.6218], ["Ga", 0.6644, 0.8299, 0.621], ["Ga", 0.5017, 0.9987, 0.6204], ["Ga", 0.6636, 0.3286, 0.6235], ["Ga", 0.8333, 0.6661, 0.6219], ["Ga", 0.8331, 0.1652, 0.622], ["N", 0.1627, 0.6621, 0.6088], ["N", 0.3302, 0.9952, 0.609], ["N", 0.1712, 0.1678, 0.6083], ["N", 0.3339, 0.5002, 0.6071], ["N", 0.4969, 0.8304, 0.6071], ["N", 0.5, 0.3326, 0.609], ["N", 0.6682, 0.6661, 0.6076], ["N", 0.8333, 0.9987, 0.6085], ["N", 0.6672, 0.166, 0.6073], ["N", 0.8292, 0.4962, 0.6087], ["N", 0.0007, 0.8318, 0.6072], ["N", 0.0018, 0.3296, 0.608], ["Ga", 0.1663, 0.6664, 0.5651], ["Ga", 0.3322, 0.9991, 0.5652], ["Ga", 0.1681, 0.1676, 0.5648], ["Ga", 0.3333, 0.5001, 0.5645], ["Ga", 0.4992, 0.8326, 0.5643], ["Ga", 0.5002, 0.3332, 0.5653], ["Ga", 0.6669, 0.6664, 0.5645], ["Ga", 0.8332, 0.0, 0.5647], ["Ga", 0.667, 0.1671, 0.5644], ["Ga", 0.8324, 0.4993, 0.565], ["Ga", 0.0004, 0.8327, 0.5645], ["Ga", 0.0008, 0.3329, 0.5647], ["N", 0.0, 0.5, 0.5505], ["N", 0.1667, 0.8333, 0.5505], ["N", 0.0, 0.0, 0.5505], ["N", 0.1667, 0.3333, 0.5505], ["N", 0.3333, 0.6667, 0.5505], ["N", 0.3333, 0.1667, 0.5505], ["N", 0.5, 0.5, 0.5505], ["N", 0.6667, 0.8333, 0.5505], ["N", 0.5, 0.0, 0.5505], ["N", 0.6667, 0.3333, 0.5505], ["N", 0.8333, 0.6667, 0.5505], ["N", 0.8333, 0.1667, 0.5505], ["Ga", 0.0, 0.5, 0.5071], ["Ga", 0.1667, 0.8333, 0.5071], ["Ga", 0.0, 0.0, 0.5071], ["Ga", 0.1667, 0.3333, 0.5071], ["Ga", 0.3333, 0.6667, 0.5071], ["Ga", 0.3333, 0.1667, 0.5071], ["Ga", 0.5, 0.5, 0.5071], ["Ga", 0.6667, 0.8333, 0.5071], ["Ga", 0.5, 0.0, 0.5071], ["Ga", 0.6667, 0.3333, 0.5071], ["Ga", 0.8333, 0.6667, 0.5071], ["Ga", 0.8333, 0.1667, 0.5071], ["N", 0.1667, 0.6667, 0.4929], ["N", 0.3333, 1.0, 0.4929], ["N", 0.1667, 0.1667, 0.4929], ["N", 0.3333, 0.5, 0.4929], ["N", 0.5, 0.8333, 0.4929], ["N", 0.5, 0.3333, 0.4929], ["N", 0.6667, 0.6667, 0.4929], ["N", 0.8333, 1.0, 0.4929], ["N", 0.6667, 0.1667, 0.4929], ["N", 0.8333, 0.5, 0.4929], ["N", 0.0, 0.8333, 0.4929], ["N", 1.0, 0.3333, 0.4929], ["Ga", 0.1667, 0.6667, 0.4495], ["Ga", 0.3333, 1.0, 0.4495], ["Ga", 0.1667, 0.1667, 0.4495], ["Ga", 0.3333, 0.5, 0.4495], ["Ga", 0.5, 0.8333, 0.4495], ["Ga", 0.5, 0.3333, 0.4495], ["Ga", 0.6667, 0.6667, 0.4495], ["Ga", 0.8333, 1.0, 0.4495], ["Ga", 0.6667, 0.1667, 0.4495], ["Ga", 0.8333, 0.5, 0.4495], ["Ga", 0.0, 0.8333, 0.4495], ["Ga", 1.0, 0.3333, 0.4495], ["N", 0.0, 0.5, 0.4353], ["N", 0.1667, 0.8333, 0.4353], ["N", 0.0, 0.0, 0.4353], ["N", 0.1667, 0.3333, 0.4353], ["N", 0.3333, 0.6667, 0.4353], ["N", 0.3333, 0.1667, 0.4353], ["N", 0.5, 0.5, 0.4353], ["N", 0.6667, 0.8333, 0.4353], ["N", 0.5, 0.0, 0.4353], ["N", 0.6667, 0.3333, 0.4353], ["N", 0.8333, 0.6667, 0.4353], ["N", 0.8333, 0.1667, 0.4353], ["Ga", 0.0, 0.5, 0.3919], ["Ga", 0.1667, 0.8333, 0.3919], ["Ga", 0.0, 0.0, 0.3919], ["Ga", 0.1667, 0.3333, 0.3919], ["Ga", 0.3333, 0.6667, 0.3919], ["Ga", 0.3333, 0.1667, 0.3919], ["Ga", 0.5, 0.5, 0.3919], ["Ga", 0.6667, 0.8333, 0.3919], ["Ga", 0.5, 0.0, 0.3919], ["Ga", 0.6667, 0.3333, 0.3919], ["Ga", 0.8333, 0.6667, 0.3919], ["Ga", 0.8333, 0.1667, 0.3919], ["N", 0.1667, 0.6667, 0.3777], ["N", 0.3333, 1.0, 0.3777], ["N", 0.1667, 0.1667, 0.3777], ["N", 0.3333, 0.5, 0.3777], ["N", 0.5, 0.8333, 0.3777], ["N", 0.5, 0.3333, 0.3777], ["N", 0.6667, 0.6667, 0.3777], ["N", 0.8333, 1.0, 0.3777], ["N", 0.6667, 0.1667, 0.3777], ["N", 0.8333, 0.5, 0.3777], ["N", 0.0, 0.8333, 0.3777], ["N", 1.0, 0.3333, 0.3777], ["H", 0.3333, 1.0, 0.3551], ["H", 0.1667, 0.1667, 0.3551], ["H", 0.3333, 0.5, 0.3551], ["H", 0.5, 0.8333, 0.3551], ["H", 0.6667, 0.6667, 0.3551], ["H", 0.6667, 0.1667, 0.3551], ["H", 0.8333, 0.5, 0.3551], ["H", 0.0, 0.8333, 0.3551], ["H", 1.0, 0.3333, 0.3551], ["Ga", 0.9999, 0.5003, 0.9978], ["Ga", 0.1699, 0.8328, 0.0013], ["Ga", 0.0024, 1.0, 0.9993], ["Ga", 0.165, 0.3328, 0.0025], ["Ga", 0.3326, 0.665, 0.0001], ["Ga", 0.3316, 0.1668, 0.0008], ["Ga", 0.5053, 0.4979, 0.9978], ["Ga", 0.6645, 0.8251, 0.0013], ["Ga", 0.498, 0.9968, 0.0015], ["Ga", 0.6641, 0.328, 0.0], ["Ga", 0.8319, 0.6664, 0.9988], ["Ga", 0.8374, 0.1692, 0.0004], ["N", 0.1663, 0.6646, 0.0144], ["N", 0.3341, 0.0016, 0.0147], ["N", 0.1648, 0.1649, 0.0153], ["N", 0.338, 0.5001, 0.0127], ["N", 0.4996, 0.83, 0.0148], ["N", 0.4992, 0.3321, 0.0145], ["N", 0.6658, 0.6616, 0.0149], ["N", 0.8333, 0.9971, 0.0131], ["N", 0.6668, 0.1629, 0.0143], ["N", 0.8309, 0.4986, 0.0128], ["N", 0.0013, 0.8324, 0.0135], ["N", 0.9996, 0.3355, 0.0151], ["Ga", 0.1662, 0.6657, 0.0574], ["Ga", 0.3335, 0.0006, 0.0579], ["Ga", 0.1663, 0.166, 0.058], ["Ga", 0.3351, 0.5005, 0.057], ["Ga", 0.4999, 0.8327, 0.0578], ["Ga", 0.5001, 0.3338, 0.0574], ["Ga", 0.6665, 0.6652, 0.0577], ["Ga", 0.8338, 0.9999, 0.0571], ["Ga", 0.6669, 0.1665, 0.0576], ["Ga", 0.8333, 0.5, 0.0566], ["Ga", 0.9998, 0.8331, 0.0571], ["Ga", 0.9997, 0.3341, 0.0578], ["N", 0.0, 0.5, 0.0718], ["N", 0.1667, 0.8333, 0.0718], ["N", 0.0, 0.0, 0.0718], ["N", 0.1667, 0.3333, 0.0718], ["N", 0.3333, 0.6667, 0.0718], ["N", 0.3333, 0.1667, 0.0718], ["N", 0.5, 0.5, 0.0718], ["N", 0.6667, 0.8333, 0.0718], ["N", 0.5, 0.0, 0.0718], ["N", 0.6667, 0.3333, 0.0718], ["N", 0.8333, 0.6667, 0.0718], ["N", 0.8333, 0.1667, 0.0718], ["Ga", 0.0, 0.5, 0.1152], ["Ga", 0.1667, 0.8333, 0.1152], ["Ga", 0.0, 0.0, 0.1152], ["Ga", 0.1667, 0.3333, 0.1152], ["Ga", 0.3333, 0.6667, 0.1152], ["Ga", 0.3333, 0.1667, 0.1152], ["Ga", 0.5, 0.5, 0.1152], ["Ga", 0.6667, 0.8333, 0.1152], ["Ga", 0.5, 0.0, 0.1152], ["Ga", 0.6667, 0.3333, 0.1152], ["Ga", 0.8333, 0.6667, 0.1152], ["Ga", 0.8333, 0.1667, 0.1152], ["N", 0.1667, 0.6667, 0.1294], ["N", 0.3333, 1.0, 0.1294], ["N", 0.1667, 0.1667, 0.1294], ["N", 0.3333, 0.5, 0.1294], ["N", 0.5, 0.8333, 0.1294], ["N", 0.5, 0.3333, 0.1294], ["N", 0.6667, 0.6667, 0.1294], ["N", 0.8333, 1.0, 0.1294], ["N", 0.6667, 0.1667, 0.1294], ["N", 0.8333, 0.5, 0.1294], ["N", 0.0, 0.8333, 0.1294], ["N", 1.0, 0.3333, 0.1294], ["Ga", 0.1667, 0.6667, 0.1728], ["Ga", 0.3333, 1.0, 0.1728], ["Ga", 0.1667, 0.1667, 0.1728], ["Ga", 0.3333, 0.5, 0.1728], ["Ga", 0.5, 0.8333, 0.1728], ["Ga", 0.5, 0.3333, 0.1728], ["Ga", 0.6667, 0.6667, 0.1728], ["Ga", 0.8333, 1.0, 0.1728], ["Ga", 0.6667, 0.1667, 0.1728], ["Ga", 0.8333, 0.5, 0.1728], ["Ga", 0.0, 0.8333, 0.1728], ["Ga", 1.0, 0.3333, 0.1728], ["N", 0.0, 0.5, 0.187], ["N", 0.1667, 0.8333, 0.187], ["N", 0.0, 0.0, 0.187], ["N", 0.1667, 0.3333, 0.187], ["N", 0.3333, 0.6667, 0.187], ["N", 0.3333, 0.1667, 0.187], ["N", 0.5, 0.5, 0.187], ["N", 0.6667, 0.8333, 0.187], ["N", 0.5, 0.0, 0.187], ["N", 0.6667, 0.3333, 0.187], ["N", 0.8333, 0.6667, 0.187], ["N", 0.8333, 0.1667, 0.187], ["Ga", 0.0, 0.5, 0.2304], ["Ga", 0.1667, 0.8333, 0.2304], ["Ga", 0.0, 0.0, 0.2304], ["Ga", 0.1667, 0.3333, 0.2304], ["Ga", 0.3333, 0.6667, 0.2304], ["Ga", 0.3333, 0.1667, 0.2304], ["Ga", 0.5, 0.5, 0.2304], ["Ga", 0.6667, 0.8333, 0.2304], ["Ga", 0.5, 0.0, 0.2304], ["Ga", 0.6667, 0.3333, 0.2304], ["Ga", 0.8333, 0.6667, 0.2304], ["Ga", 0.8333, 0.1667, 0.2304], ["N", 0.1667, 0.6667, 0.2446], ["N", 0.3333, 1.0, 0.2446], ["N", 0.1667, 0.1667, 0.2446], ["N", 0.3333, 0.5, 0.2446], ["N", 0.5, 0.8333, 0.2446], ["N", 0.5, 0.3333, 0.2446], ["N", 0.6667, 0.6667, 0.2446], ["N", 0.8333, 1.0, 0.2446], ["N", 0.6667, 0.1667, 0.2446], ["N", 0.8333, 0.5, 0.2446], ["N", 0.0, 0.8333, 0.2446], ["N", 1.0, 0.3333, 0.2446], ["H", 0.3333, 1.0, 0.2672], ["H", 0.1667, 0.1667, 0.2672], ["H", 0.3333, 0.5, 0.2672], ["H", 0.5, 0.8333, 0.2672], ["H", 0.6667, 0.6667, 0.2672], ["H", 0.6667, 0.1667, 0.2672], ["H", 0.8333, 0.5, 0.2672], ["H", 0.0, 0.8333, 0.2672], ["H", 1.0, 0.3333, 0.2672], ["O", 0.3956, 0.3947, 0.7171], ["Ta", 0.6759, 0.2877, 0.8101], ["Dy", 0.0178, 0.8297, 0.9302], ["O", 0.1452, 0.3154, 0.962], ["O", 0.889, 0.244, 0.7205], ["O", 0.0316, 0.0001, 0.6606], ["O", 0.372, 0.9108, 0.7033], ["O", 0.1736, 0.7393, 0.8405], ["Ta", 0.9264, 0.5477, 0.7556], ["Ta", 0.6749, 0.6837, 0.9288], ["O", 0.6515, 0.8027, 0.8255], ["O", 0.9956, 0.4998, 0.958], ["O", 0.6582, 0.2983, 0.6648], ["O", 0.9704, 0.4677, 0.6626], ["Ta", 0.3278, 0.8176, 0.9362], ["Ta", 0.1629, 0.1934, 0.9362], ["O", 0.9545, 0.0625, 0.8477], ["Ta", 0.4718, 0.1151, 0.6903], ["O", 0.5127, 0.267, 0.7927], ["O", 0.1721, 0.4478, 0.7161], ["O", 0.8331, 0.1881, 0.6626], ["Dy", 0.3942, 0.8927, 0.8082], ["O", 0.0971, 0.8913, 0.7221], ["O", 0.016, 0.6548, 0.7932], ["Dy", 0.0899, 0.52, 0.8134], ["O", 0.73, 0.1675, 0.9007], ["O", 0.6471, 0.7997, 0.9603], ["O", 0.6024, 0.24, 0.8514], ["O", 0.4532, 0.9428, 0.7605], ["O", 0.192, 0.8422, 0.9599], ["Dy", 0.8294, 0.0041, 0.8083], ["O", 0.7715, 0.9146, 0.7625], ["Ta", 0.9904, 0.8469, 0.6829], ["O", 0.3374, 0.3124, 0.915], ["O", 0.8507, 0.4205, 0.8288], ["O", 0.479, 0.9621, 0.9606], ["O", 0.1427, 0.491, 0.8589], ["Dy", 0.2952, 0.4441, 0.8849], ["O", 0.8498, 0.8504, 0.7085], ["O", 0.1305, 0.8, 0.6651], ["O", 0.821, 0.6998, 0.9033], ["O", 0.5171, 0.6013, 0.9033], ["Ta", 0.8237, 0.3158, 0.6872], ["Dy", 0.941, 0.3431, 0.9273], ["O", 0.5451, 0.498, 0.9564], ["Ta", 0.515, 0.8397, 0.6876], ["O", 0.5186, 0.0027, 0.6618], ["Dy", 0.5384, 0.782, 0.8755], ["Ta", 0.0491, 0.8187, 0.8161], ["O", 0.7725, 0.3888, 0.7707], ["O", 0.4828, 0.5406, 0.7788], ["O", 0.1098, 0.0364, 0.9033], ["O", 0.3723, 0.1152, 0.7281], ["Ta", 0.1219, 0.0928, 0.8627], ["O", 0.4922, 0.5196, 0.6619], ["Ta", 0.346, 0.4792, 0.6879], ["Dy", 0.3899, 0.3065, 0.7595], ["O", 0.8767, 0.6921, 0.752], ["Ta", 0.9156, 0.8902, 0.7472], ["O", 0.6357, 0.4235, 0.9049], ["Dy", 0.3115, 0.5849, 0.7553], ["Dy", 0.7813, 0.5272, 0.8679], ["O", 0.8382, 0.1728, 0.9595], ["Ta", 0.508, 0.3182, 0.9334], ["O", 0.3238, 0.6594, 0.6634], ["O", 0.0402, 0.0988, 0.741], ["O", 0.8522, 0.694, 0.6623], ["O", 0.7109, 0.8581, 0.9067], ["O", 0.321, 0.6764, 0.9587], ["O", 0.9668, 0.9056, 0.7936], ["O", 0.4897, 0.9166, 0.9074], ["O", 0.9127, 0.1914, 0.7778], ["O", 0.2496, 0.2712, 0.854], ["O", 0.6205, 0.2891, 0.9603], ["Ta", 0.146, 0.6483, 0.8781], ["O", 0.3119, 0.6763, 0.7978], ["O", 0.3231, 0.1918, 0.9602], ["O", 0.4255, 0.5762, 0.8464], ["O", 0.052, 0.4643, 0.7656], ["O", 0.2041, 0.3509, 0.6626], ["O", 0.1765, 0.9861, 0.8397], ["O", 0.4523, 0.1438, 0.9075], ["O", 0.0329, 0.0158, 0.9577], ["Ta", 0.5589, 0.1039, 0.8818], ["O", 0.4305, 0.6697, 0.7122], ["O", 0.218, 0.3506, 0.7686], ["O", 0.8309, 0.7031, 0.9589], ["O", 0.0867, 0.272, 0.9074], ["O", 0.6321, 0.8257, 0.6608], ["O", 0.9654, 0.5315, 0.8927], ["O", 0.9185, 0.5018, 0.7146], ["O", 0.1867, 0.7125, 0.7383], ["O", 0.3037, 0.661, 0.8995], ["O", 0.6479, 0.5207, 0.8294], ["Dy", 0.6774, 0.9925, 0.9374], ["O", 0.1865, 0.8059, 0.9052], ["Ta", 0.5531, 0.6073, 0.8169], ["Ta", 0.2788, 0.9138, 0.743], ["Ta", 0.0448, 0.2738, 0.7469], ["O", 0.226, 0.9161, 0.7838], ["O", 0.6424, 0.9511, 0.714], ["O", 0.6631, 0.1136, 0.8017], ["O", 0.5036, 0.9531, 0.8525], ["Dy", 0.6956, 0.0945, 0.7498], ["Dy", 0.141, 0.6272, 0.692], ["O", 0.368, 0.1536, 0.6639], ["O", 0.9208, 0.7316, 0.8447], ["O", 0.6446, 0.2089, 0.7138]]}, "structure_after_r2scan": {"lattice_angstrom": [[9.567, 5.524, 0.0], [-9.567, 5.524, 0.0], [0.0, 0.0, 45.088]], "sites_fractional": [["Ga", 0.9971, 0.4929, 0.6217], ["Ga", 0.1639, 0.828, 0.6236], ["Ga", 0.0046, 0.0009, 0.6205], ["Ga", 0.172, 0.3339, 0.6226], ["Ga", 0.3333, 0.6634, 0.6218], ["Ga", 0.3366, 0.1652, 0.6239], ["Ga", 0.5024, 0.5019, 0.6217], ["Ga", 0.6664, 0.8304, 0.6211], ["Ga", 0.5031, 0.9987, 0.6205], ["Ga", 0.6659, 0.3293, 0.6238], ["Ga", 0.8354, 0.6669, 0.6226], ["Ga", 0.835, 0.1658, 0.6221], ["N", 0.1644, 0.6626, 0.6088], ["N", 0.332, 0.9957, 0.6092], ["N", 0.1729, 0.1678, 0.6084], ["N", 0.3355, 0.5004, 0.607], ["N", 0.4987, 0.8308, 0.6072], ["N", 0.5017, 0.3324, 0.6092], ["N", 0.6703, 0.6665, 0.6078], ["N", 0.8353, 0.9992, 0.6086], ["N", 0.6686, 0.1663, 0.6075], ["N", 0.8312, 0.4971, 0.609], ["N", 0.0024, 0.8323, 0.6074], ["N", 0.0034, 0.3301, 0.6079], ["Ga", 0.1664, 0.6664, 0.5651], ["Ga", 0.3324, 0.9992, 0.5653], ["Ga", 0.1683, 0.1676, 0.565], ["Ga", 0.3335, 0.5001, 0.5645], ["Ga", 0.4994, 0.8327, 0.5643], ["Ga", 0.5003, 0.3331, 0.5654], ["Ga", 0.6673, 0.6665, 0.5647], ["Ga", 0.8335, 0.0002, 0.5648], ["Ga", 0.6672, 0.1673, 0.5646], ["Ga", 0.8326, 0.4996, 0.5653], ["Ga", 0.0004, 0.8328, 0.5646], ["Ga", 0.0009, 0.333, 0.5648], ["N", 0.0, 0.5, 0.5505], ["N", 0.1667, 0.8333, 0.5505], ["N", 0.0, 0.0, 0.5505], ["N", 0.1667, 0.3333, 0.5505], ["N", 0.3333, 0.6667, 0.5505], ["N", 0.3333, 0.1667, 0.5505], ["N", 0.5, 0.5, 0.5505], ["N", 0.6667, 0.8333, 0.5505], ["N", 0.5, 0.0, 0.5505], ["N", 0.6667, 0.3333, 0.5505], ["N", 0.8333, 0.6667, 0.5505], ["N", 0.8333, 0.1667, 0.5505], ["Ga", 0.0, 0.5, 0.5071], ["Ga", 0.1667, 0.8333, 0.5071], ["Ga", 0.0, 0.0, 0.5071], ["Ga", 0.1667, 0.3333, 0.5071], ["Ga", 0.3333, 0.6667, 0.5071], ["Ga", 0.3333, 0.1667, 0.5071], ["Ga", 0.5, 0.5, 0.5071], ["Ga", 0.6667, 0.8333, 0.5071], ["Ga", 0.5, 0.0, 0.5071], ["Ga", 0.6667, 0.3333, 0.5071], ["Ga", 0.8333, 0.6667, 0.5071], ["Ga", 0.8333, 0.1667, 0.5071], ["N", 0.1667, 0.6667, 0.4929], ["N", 0.3333, 1.0, 0.4929], ["N", 0.1667, 0.1667, 0.4929], ["N", 0.3333, 0.5, 0.4929], ["N", 0.5, 0.8333, 0.4929], ["N", 0.5, 0.3333, 0.4929], ["N", 0.6667, 0.6667, 0.4929], ["N", 0.8333, 1.0, 0.4929], ["N", 0.6667, 0.1667, 0.4929], ["N", 0.8333, 0.5, 0.4929], ["N", 0.0, 0.8333, 0.4929], ["N", 1.0, 0.3333, 0.4929], ["Ga", 0.1667, 0.6667, 0.4495], ["Ga", 0.3333, 1.0, 0.4495], ["Ga", 0.1667, 0.1667, 0.4495], ["Ga", 0.3333, 0.5, 0.4495], ["Ga", 0.5, 0.8333, 0.4495], ["Ga", 0.5, 0.3333, 0.4495], ["Ga", 0.6667, 0.6667, 0.4495], ["Ga", 0.8333, 1.0, 0.4495], ["Ga", 0.6667, 0.1667, 0.4495], ["Ga", 0.8333, 0.5, 0.4495], ["Ga", 0.0, 0.8333, 0.4495], ["Ga", 1.0, 0.3333, 0.4495], ["N", 0.0, 0.5, 0.4353], ["N", 0.1667, 0.8333, 0.4353], ["N", 0.0, 0.0, 0.4353], ["N", 0.1667, 0.3333, 0.4353], ["N", 0.3333, 0.6667, 0.4353], ["N", 0.3333, 0.1667, 0.4353], ["N", 0.5, 0.5, 0.4353], ["N", 0.6667, 0.8333, 0.4353], ["N", 0.5, 0.0, 0.4353], ["N", 0.6667, 0.3333, 0.4353], ["N", 0.8333, 0.6667, 0.4353], ["N", 0.8333, 0.1667, 0.4353], ["Ga", 0.0, 0.5, 0.3919], ["Ga", 0.1667, 0.8333, 0.3919], ["Ga", 0.0, 0.0, 0.3919], ["Ga", 0.1667, 0.3333, 0.3919], ["Ga", 0.3333, 0.6667, 0.3919], ["Ga", 0.3333, 0.1667, 0.3919], ["Ga", 0.5, 0.5, 0.3919], ["Ga", 0.6667, 0.8333, 0.3919], ["Ga", 0.5, 0.0, 0.3919], ["Ga", 0.6667, 0.3333, 0.3919], ["Ga", 0.8333, 0.6667, 0.3919], ["Ga", 0.8333, 0.1667, 0.3919], ["N", 0.1667, 0.6667, 0.3777], ["N", 0.3333, 1.0, 0.3777], ["N", 0.1667, 0.1667, 0.3777], ["N", 0.3333, 0.5, 0.3777], ["N", 0.5, 0.8333, 0.3777], ["N", 0.5, 0.3333, 0.3777], ["N", 0.6667, 0.6667, 0.3777], ["N", 0.8333, 1.0, 0.3777], ["N", 0.6667, 0.1667, 0.3777], ["N", 0.8333, 0.5, 0.3777], ["N", 0.0, 0.8333, 0.3777], ["N", 1.0, 0.3333, 0.3777], ["H", 0.3333, 1.0, 0.3551], ["H", 0.1667, 0.1667, 0.3551], ["H", 0.3333, 0.5, 0.3551], ["H", 0.5, 0.8333, 0.3551], ["H", 0.6667, 0.6667, 0.3551], ["H", 0.6667, 0.1667, 0.3551], ["H", 0.8333, 0.5, 0.3551], ["H", 0.0, 0.8333, 0.3551], ["H", 1.0, 0.3333, 0.3551], ["Ga", 0.9991, 0.5033, 0.9981], ["Ga", 0.1673, 0.8351, 0.0012], ["Ga", 0.002, 0.0039, 0.9994], ["Ga", 0.1646, 0.3366, 0.0031], ["Ga", 0.3317, 0.6691, 0.9996], ["Ga", 0.3312, 0.1711, 0.0006], ["Ga", 0.5033, 0.5025, 0.9988], ["Ga", 0.6642, 0.8285, 0.0007], ["Ga", 0.4958, 0.9992, 0.0017], ["Ga", 0.6632, 0.3319, 0.9995], ["Ga", 0.8299, 0.6688, 0.9978], ["Ga", 0.837, 0.1733, 0.9999], ["N", 0.166, 0.6681, 0.0144], ["N", 0.3321, 0.0046, 0.0145], ["N", 0.165, 0.1682, 0.0154], ["N", 0.3367, 0.5045, 0.0132], ["N", 0.4993, 0.8331, 0.0146], ["N", 0.4988, 0.3356, 0.0144], ["N", 0.666, 0.6658, 0.0148], ["N", 0.8328, 0.0009, 0.0129], ["N", 0.6655, 0.1663, 0.0139], ["N", 0.8299, 0.5018, 0.0127], ["N", 0.9989, 0.8347, 0.0132], ["N", 0.9985, 0.3381, 0.0152], ["Ga", 0.1662, 0.6661, 0.0574], ["Ga", 0.3331, 0.0009, 0.0578], ["Ga", 0.1664, 0.1663, 0.0581], ["Ga", 0.335, 0.5013, 0.0572], ["Ga", 0.4998, 0.8328, 0.0576], ["Ga", 0.5001, 0.334, 0.0574], ["Ga", 0.6669, 0.6661, 0.0575], ["Ga", 0.8336, 0.0003, 0.0569], ["Ga", 0.6669, 0.167, 0.0573], ["Ga", 0.833, 0.5006, 0.0564], ["Ga", 0.9993, 0.8331, 0.057], ["Ga", 0.9993, 0.3343, 0.0578], ["N", 0.0, 0.5, 0.0718], ["N", 0.1667, 0.8333, 0.0718], ["N", 0.0, 0.0, 0.0718], ["N", 0.1667, 0.3333, 0.0718], ["N", 0.3333, 0.6667, 0.0718], ["N", 0.3333, 0.1667, 0.0718], ["N", 0.5, 0.5, 0.0718], ["N", 0.6667, 0.8333, 0.0718], ["N", 0.5, 0.0, 0.0718], ["N", 0.6667, 0.3333, 0.0718], ["N", 0.8333, 0.6667, 0.0718], ["N", 0.8333, 0.1667, 0.0718], ["Ga", 0.0, 0.5, 0.1152], ["Ga", 0.1667, 0.8333, 0.1152], ["Ga", 0.0, 0.0, 0.1152], ["Ga", 0.1667, 0.3333, 0.1152], ["Ga", 0.3333, 0.6667, 0.1152], ["Ga", 0.3333, 0.1667, 0.1152], ["Ga", 0.5, 0.5, 0.1152], ["Ga", 0.6667, 0.8333, 0.1152], ["Ga", 0.5, 0.0, 0.1152], ["Ga", 0.6667, 0.3333, 0.1152], ["Ga", 0.8333, 0.6667, 0.1152], ["Ga", 0.8333, 0.1667, 0.1152], ["N", 0.1667, 0.6667, 0.1294], ["N", 0.3333, 1.0, 0.1294], ["N", 0.1667, 0.1667, 0.1294], ["N", 0.3333, 0.5, 0.1294], ["N", 0.5, 0.8333, 0.1294], ["N", 0.5, 0.3333, 0.1294], ["N", 0.6667, 0.6667, 0.1294], ["N", 0.8333, 1.0, 0.1294], ["N", 0.6667, 0.1667, 0.1294], ["N", 0.8333, 0.5, 0.1294], ["N", 0.0, 0.8333, 0.1294], ["N", 1.0, 0.3333, 0.1294], ["Ga", 0.1667, 0.6667, 0.1728], ["Ga", 0.3333, 1.0, 0.1728], ["Ga", 0.1667, 0.1667, 0.1728], ["Ga", 0.3333, 0.5, 0.1728], ["Ga", 0.5, 0.8333, 0.1728], ["Ga", 0.5, 0.3333, 0.1728], ["Ga", 0.6667, 0.6667, 0.1728], ["Ga", 0.8333, 1.0, 0.1728], ["Ga", 0.6667, 0.1667, 0.1728], ["Ga", 0.8333, 0.5, 0.1728], ["Ga", 0.0, 0.8333, 0.1728], ["Ga", 1.0, 0.3333, 0.1728], ["N", 0.0, 0.5, 0.187], ["N", 0.1667, 0.8333, 0.187], ["N", 0.0, 0.0, 0.187], ["N", 0.1667, 0.3333, 0.187], ["N", 0.3333, 0.6667, 0.187], ["N", 0.3333, 0.1667, 0.187], ["N", 0.5, 0.5, 0.187], ["N", 0.6667, 0.8333, 0.187], ["N", 0.5, 0.0, 0.187], ["N", 0.6667, 0.3333, 0.187], ["N", 0.8333, 0.6667, 0.187], ["N", 0.8333, 0.1667, 0.187], ["Ga", 0.0, 0.5, 0.2304], ["Ga", 0.1667, 0.8333, 0.2304], ["Ga", 0.0, 0.0, 0.2304], ["Ga", 0.1667, 0.3333, 0.2304], ["Ga", 0.3333, 0.6667, 0.2304], ["Ga", 0.3333, 0.1667, 0.2304], ["Ga", 0.5, 0.5, 0.2304], ["Ga", 0.6667, 0.8333, 0.2304], ["Ga", 0.5, 0.0, 0.2304], ["Ga", 0.6667, 0.3333, 0.2304], ["Ga", 0.8333, 0.6667, 0.2304], ["Ga", 0.8333, 0.1667, 0.2304], ["N", 0.1667, 0.6667, 0.2446], ["N", 0.3333, 1.0, 0.2446], ["N", 0.1667, 0.1667, 0.2446], ["N", 0.3333, 0.5, 0.2446], ["N", 0.5, 0.8333, 0.2446], ["N", 0.5, 0.3333, 0.2446], ["N", 0.6667, 0.6667, 0.2446], ["N", 0.8333, 1.0, 0.2446], ["N", 0.6667, 0.1667, 0.2446], ["N", 0.8333, 0.5, 0.2446], ["N", 0.0, 0.8333, 0.2446], ["N", 1.0, 0.3333, 0.2446], ["H", 0.3333, 1.0, 0.2672], ["H", 0.1667, 0.1667, 0.2672], ["H", 0.3333, 0.5, 0.2672], ["H", 0.5, 0.8333, 0.2672], ["H", 0.6667, 0.6667, 0.2672], ["H", 0.6667, 0.1667, 0.2672], ["H", 0.8333, 0.5, 0.2672], ["H", 0.0, 0.8333, 0.2672], ["H", 1.0, 0.3333, 0.2672], ["O", 0.4019, 0.3982, 0.7174], ["Ta", 0.6977, 0.2998, 0.8098], ["Dy", 0.0123, 0.8415, 0.9295], ["O", 0.1488, 0.3249, 0.9629], ["O", 0.8974, 0.2428, 0.7205], ["O", 0.0349, 0.0021, 0.661], ["O", 0.3768, 0.9103, 0.7039], ["O", 0.215, 0.7616, 0.8377], ["Ta", 0.9466, 0.5577, 0.7557], ["Ta", 0.6684, 0.6886, 0.9275], ["O", 0.614, 0.834, 0.821], ["O", 0.9958, 0.5057, 0.9585], ["O", 0.6641, 0.2994, 0.6651], ["O", 0.9767, 0.4702, 0.6626], ["Ta", 0.3207, 0.8262, 0.9361], ["Ta", 0.1619, 0.2037, 0.9365], ["O", 0.9543, 0.0645, 0.8475], ["Ta", 0.4792, 0.1168, 0.6903], ["O", 0.5397, 0.2974, 0.795], ["O", 0.1784, 0.4489, 0.7158], ["O", 0.838, 0.1888, 0.6626], ["Dy", 0.426, 0.8949, 0.8081], ["O", 0.1084, 0.8974, 0.7229], ["O", 0.0344, 0.6645, 0.7934], ["Dy", 0.1131, 0.5367, 0.8142], ["O", 0.7317, 0.1804, 0.9014], ["O", 0.6503, 0.8088, 0.9597], ["O", 0.6253, 0.2706, 0.8522], ["O", 0.4643, 0.9425, 0.7598], ["O", 0.184, 0.8464, 0.9599], ["Dy", 0.828, 0.0086, 0.8086], ["O", 0.7777, 0.9132, 0.7638], ["Ta", 0.997, 0.8509, 0.6835], ["O", 0.3342, 0.3257, 0.915], ["O", 0.8631, 0.4406, 0.8283], ["O", 0.4739, 0.9687, 0.9609], ["O", 0.1309, 0.5059, 0.8612], ["Dy", 0.2847, 0.4604, 0.8869], ["O", 0.8584, 0.8518, 0.7099], ["O", 0.1365, 0.8026, 0.6653], ["O", 0.8212, 0.7253, 0.9011], ["O", 0.4985, 0.6171, 0.9059], ["Ta", 0.831, 0.3171, 0.6874], ["Dy", 0.9356, 0.3535, 0.9265], ["O", 0.5354, 0.5073, 0.9576], ["Ta", 0.5199, 0.8399, 0.6877], ["O", 0.5205, 0.0012, 0.662], ["Dy", 0.5215, 0.7953, 0.8772], ["Ta", 0.0785, 0.8319, 0.8171], ["O", 0.7928, 0.3955, 0.7707], ["O", 0.4892, 0.5429, 0.7786], ["O", 0.1102, 0.0502, 0.903], ["O", 0.3834, 0.117, 0.7288], ["Ta", 0.1256, 0.1085, 0.8626], ["O", 0.4958, 0.5177, 0.6617], ["Ta", 0.3494, 0.4779, 0.6876], ["Dy", 0.4094, 0.3199, 0.7601], ["O", 0.8889, 0.6926, 0.752], ["Ta", 0.9235, 0.8916, 0.7486], ["O", 0.6342, 0.4704, 0.9074], ["Dy", 0.3209, 0.5807, 0.7543], ["Dy", 0.7805, 0.5492, 0.8681], ["O", 0.8375, 0.181, 0.9591], ["Ta", 0.5071, 0.3377, 0.934], ["O", 0.3274, 0.6597, 0.6633], ["O", 0.0427, 0.097, 0.7432], ["O", 0.859, 0.6975, 0.6629], ["O", 0.6994, 0.8672, 0.9057], ["O", 0.3209, 0.6873, 0.9585], ["O", 0.9715, 0.8956, 0.7958], ["O", 0.4832, 0.9355, 0.9077], ["O", 0.9171, 0.1931, 0.7782], ["O", 0.243, 0.2906, 0.8545], ["O", 0.6237, 0.3056, 0.9593], ["Ta", 0.1322, 0.6703, 0.8767], ["O", 0.3408, 0.6727, 0.7982], ["O", 0.3256, 0.2023, 0.96], ["O", 0.4164, 0.5907, 0.8485], ["O", 0.0706, 0.4662, 0.7667], ["O", 0.2067, 0.3503, 0.6625], ["O", 0.1882, 0.0096, 0.8391], ["O", 0.4628, 0.1771, 0.9061], ["O", 0.0343, 0.0247, 0.9581], ["Ta", 0.5652, 0.1269, 0.8816], ["O", 0.4354, 0.6689, 0.7117], ["O", 0.2293, 0.3479, 0.7674], ["O", 0.8253, 0.704, 0.9577], ["O", 0.0818, 0.2823, 0.9085], ["O", 0.6361, 0.8253, 0.6608], ["O", 0.9563, 0.5466, 0.8938], ["O", 0.9293, 0.5005, 0.715], ["O", 0.1862, 0.7119, 0.7394], ["O", 0.2874, 0.6783, 0.8996], ["O", 0.6696, 0.6091, 0.8325], ["Dy", 0.6717, 0.0006, 0.9376], ["O", 0.182, 0.8252, 0.9045], ["Ta", 0.5335, 0.6359, 0.8161], ["Ta", 0.2886, 0.9167, 0.7435], ["Ta", 0.0517, 0.2768, 0.7476], ["O", 0.2453, 0.9212, 0.7854], ["O", 0.6474, 0.9498, 0.7143], ["O", 0.6728, 0.1189, 0.8018], ["O", 0.5091, 0.9785, 0.8531], ["Dy", 0.7051, 0.0964, 0.7495], ["Dy", 0.1469, 0.63, 0.6919], ["O", 0.3733, 0.1543, 0.6643], ["O", 0.9815, 0.7324, 0.8507], ["O", 0.6529, 0.2086, 0.7138]]}, "definitions": "The barrier for holes is the channel's valence edge less the insulator's, and that for electrons is the insulator's conduction edge less the channel's. By our own rule, the glass's valence edge passes over one filled level for every 20 anions, which in oxides usually puts it 0.2 to 0.7 eV under the highest, and with nitrogen can put it further. Its conduction edge passes over up to as many empty levels that are spread over fewer than ten atoms.", "run_times": ["r²SCAN and HSE06 on the channel's crystal in our DFT code (4 atoms): 11 s on 16 vCPUs (Intel Xeon).", "melt, quench and vibrations of the glass with PET-MAD, 6 runs (93 atoms): 1,343 to 2,155 s each on 4 vCPUs (AMD EPYC).", "r²SCAN relaxation of the glass in our DFT code, 6 runs (93 atoms): 147 to 464 s each on 16 vCPUs (AMD EPYC, Intel Xeon).", "levels of the glass in our DFT code, once with HSE06 and twice with dielectric-dependent PBE0, 6 runs (93 atoms): 203 to 456 s each on 16 vCPUs (AMD EPYC, Intel Xeon).", "melt and quench of the insulator on the channel with PET-MAD, 10 runs (276 atoms): 1,276 to 2,530 s each on 16 vCPUs (AMD EPYC).", "r²SCAN relaxation of the stack in our DFT code, 10 runs (366 atoms): 331 to 1,063 s each on 16 vCPUs (AMD EPYC, Intel Xeon)."]}